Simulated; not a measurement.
{"formula": "Bi2Mo3O12", "space_group": "P2_1/c", "property": "point defect", "of": {"defect": "N on O's site", "site": ["O", "4e", 0.3754, 0.2069, 0.4284]}, "method": {"name": "HSE06 supercell at one k-point, with the atoms held where r²SCAN left them after a search in PBEsol, and corrected for its size", "program": "VASP 6.6.1, with our DFT code for the band gap and the permittivities, and pydefect 0.10.1 for the correction", "known_error": "Only two deep acceptors' levels were checked, which were 0.06 and 0.13 eV deeper than measured."}, "notes": ["In such a compound of Bi and Mo, HSE06's gap may be too wide as well as too narrow, and the levels' depths err with it.", "The remaining notes are on the crystal's structure and ground state.", "With spin–orbit coupling a gap in r²SCAN is usually too narrow, so it needn't be nearer the real one than the gap without."], "caution": "Some of these results are doubtful; see the notes after them.", "values": {"host_band_gap_eV": 3.68, "stable_charges": [3, -1], "further_charges_may_be_stable": true, "transition_levels": [{"charges": "+3/-1", "above_valence_band_eV": 1.48, "below_conduction_band_eV": 2.21}]}, "structure": {"cell": {"a": 7.709, "b": 11.463, "c": 11.951, "beta": 114.61}, "sites": [["Bi", "4e", 0.09, 0.1294, 0.4181], ["Bi", "4e", 0.2634, 0.6329, 0.7562], ["Mo", "4e", 0.0435, 0.6139, 0.4191], ["Mo", "4e", 0.2601, 0.1321, 0.8006], ["Mo", "4e", 0.4241, 0.6501, 0.1073], ["O", "4e", 0.0444, 0.2087, 0.8007], ["O", "4e", 0.0606, 0.0542, 0.2394], ["O", "4e", 0.1276, 0.2108, 0.0783], ["O", "4e", 0.1345, 0.5493, 0.5777], ["O", "4e", 0.1564, 0.0584, 0.6603], ["O", "4e", 0.2219, 0.6962, 0.1489], ["O", "4e", 0.2319, 0.7043, 0.4328], ["O", "4e", 0.2962, 0.5606, 0.9791], ["O", "4e", 0.3035, 0.0289, 0.9111], ["O", "4e", 0.3754, 0.2069, 0.4284], ["O", "4e", 0.4568, 0.0503, 0.2799], ["O", "4e", 0.4881, 0.185, 0.7973]], "relaxed_in": "r²SCAN", "starting_structure": "a calculated one from the Materials Project"}, "ground_state": {"method": "r²SCAN", "program": "our DFT code", "energy_above_hull_meV_per_atom": 0, "magnetic_order": "none"}, "notes_on_the_results": {"notes": ["Charges from +3 to −1 were calculated, in a supercell of 136 atoms whose images lie 12.0 Å apart. There, at one mean-value k-point, away from Γ, VASP relaxed 18 defect structures with PBEsol, and then, with r²SCAN, the best at each charge that the defect held. A relaxation stops, often at its first step in the second functional, once it is predicted to gain under 4 meV more in the first or 8 meV in the second, and that gain is counted. One that runs out of steps may have up to 50 meV left. The size correction (after Kumagai and Oba) uses a static permittivity of 18 to 37 by axis. Of three sites it is on the one that is lowest at a charge of −1, by 0.02 and 0.06 eV in PBEsol. Its other charges were started only there, and on another site its levels may differ. Of the twelve sites that O has, only three were calculated.", "VASP then ran HSE06 on five of the defect's structures and on the perfect cell, with the atoms held. Those are the states that were stable in r²SCAN or might become so, and the hybrid hasn't tested any other charge. The valence-band top is the perfect cell's highest level, moved by r²SCAN's step from its k-point to the true top, and the gap of 3.7 eV is HSE06's by our DFT code. These values leave out spin–orbit coupling, which narrows the ground state's gap by 0.17 eV.", "As the Fermi level rises through the gap, the defect's charge goes from +3 to −1. (+3/−1) lies 1.48 eV above the valence-band top and 2.21 eV below the conduction-band bottom. It takes more than one electron at once (negative U), and there the charge +2 lies 0.07 eV higher, +1 lies 0.05 eV higher and 0 lies 0.28 eV higher.", "Counting from the valence-band top, the study from r²SCAN's energies, in the same gap, has (+3/−1) at 1.35 eV.", "At a charge of −1, it has 1 Mo at 1.83 Å, where O had 1 Mo at 1.88 Å. At a charge of +3, it has 2 O at 1.40 to 1.43 Å and 1 Mo at 2.07 Å, where O had 1 Mo at 1.88 Å, and lies 1.5 Å off the site, and one O atom has moved 1.8 Å towards the defect's site.", "At a charge of +2, HSE06 leaves a force of 1.1 eV/Å, net of any in the perfect cell, on an atom of a localised state that misses being stable by 0.07 eV, so that state might gain up to some tenths of an eV by relaxing.", "No charge more positive than +3 was calculated, though it may reach one, so a level may be missing. Only the nearest neighbours are listed, so longer bonds may be left out.", "Another form of this crystal is 1 meV per atom lower, so this one may be unstable to a distortion that this supercell can't hold.", "The remaining notes are on the crystal's structure and ground state.", "The ground state's band edges weren't searched for again with spin–orbit coupling, so its gap with that may be too wide.", "Without spin–orbit coupling, a wide gap in r²SCAN of an oxide of Bi is typically within about 10% of the measured edge of absorption."]}, "run_times": {"this_property": ["Our DFT code, r²SCAN single point (68 atoms, 12 k-points): 19 s on 16 vCPUs (AMD EPYC).", "Our DFT code, HSE06 single point with band energies (68 atoms, 6 k-points, bands at 3 k-points): 7.0 min on 32 vCPUs (AMD EPYC).", "Our DFT code, r²SCAN single point with band energies (68 atoms, 24 k-points, bands at 4 k-points): 31 s on 16 vCPUs (AMD EPYC).", "Our DFT code, r²SCAN DFPT Γ-point phonons, permittivity and Born charges with their ground state (68 atoms, 20 k-points, further k-points of its own for the field's response): 13 min on 16 vCPUs (AMD EPYC).", "pydefect, finite-size charge corrections, 24 runs: 2 to 4 s each on 4 vCPUs, summing to 59 s.", "Its runs, timed or not, include those on the perfect crystal, and the semilocal search for the defect's structures."]}}